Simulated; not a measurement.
{"formula": "V2Fe", "space_group": "I4/mmm", "property": "relaxed structure and formation energy", "method": {"name": "r²SCAN", "program": "dft", "known_error": "On magnetic metals in our tests, it missed measured formation enthalpies by 0.08 eV per atom and volumes by 2% on average. Its competing phases and elements may have used any of our builds. Put on one zero, their energies agreed within 0.13 meV per atom in nine of ten, but about one magnetic run in fifty ended in another state."}, "notes": ["A learned potential took the relaxation's first steps, and DFT finished it. No distortion of lower symmetry was looked for, except any that an order of spins or orbitals brings, so the crystal may be unstable against one.", "The hull is built from a list of measured and predicted phases of these elements, in the same method. Most of those were relaxed by a learned potential and then loosely by DFT, which in a few left the potential's cell as it was.", "In our tests the cohesive energies of 22 transition metals missed by 0.4 eV per atom on average, and a compound carries its elements' errors in proportion.", "The states at the Fermi level are averaged over about 0.1 eV.", "The formation energy is relative to bcc V and ferromagnetic bcc Fe.", "r²SCAN puts the magnetic metals Cr, Fe and Co too low in energy beside many of their compounds, so one that has been made can seem unstable, most of all where that element is among its competing phases. In our tests, the formation energies of CoSb, Co₂P, Zr₂Co, HfCo₂, FeGe, FeSi and Cr₃Si lay about 0.1 to 0.2 eV per atom above measured ones, but those of Pt's alloys with Cr or Fe (CrPt₃, FePt, FePt₃ and Fe₃Pt) lay about as far below.", "r²SCAN can give a metal moments that are too large, or that the real one lacks, and can choose the wrong order."], "values": {"formation_energy_eV_per_atom": -0.091, "energy_above_hull_meV_per_atom": 2, "cohesive_energy_eV_per_atom": 4.76, "band_gap_eV": 0.0, "states_at_fermi_level_per_eV_per_atom": 0.67, "unenhanced_sommerfeld_coefficient_mJ_per_K2_per_mol_of_atoms": 1.58, "density_g_per_cm3": 6.81, "volume_Å3_per_atom": 12.82, "magnetic_order": "antiferromagnetic", "kind_of_order_is_decided_in_this_method": true, "net_moment_μB_per_formula_unit": 0.0, "dimensions_of_bonding": 3, "is_polar": false, "nearest_neighbours_Å": {"V–Fe": 2.54}, "neighbours": {"V": "5 Fe (4 at 2.54 and 1 at 2.94 Å) and 9 V (4 at 2.57, 1 at 2.89 and 4 at 2.96 Å)", "Fe": "10 V (8 at 2.54 and 2 at 2.94 Å) and 4 Fe at 2.96 Å"}, "lowest_mixture_of_other_formulas": [{"formula": "V3Fe", "space_group": "P4/mmm", "share_of_atoms": 0.8, "formation_energy_eV_per_atom": -0.085, "structure_is_by_analogy": true}, {"formula": "VFe2", "space_group": "I4/mmm", "share_of_atoms": 0.2, "formation_energy_eV_per_atom": -0.127, "structure_is_by_analogy": true}], "energy_above_that_mixture_meV_per_atom": 2}, "structure": {"cell": {"a": 2.962, "c": 8.769}, "sites": [["V", "4e", 0, 0, 0.3352], ["Fe", "2a", 0, 0, 0]], "relaxed_in": "r²SCAN", "before_relaxation": {"source": "a guess, made by putting other elements into a structure that a learned potential had relaxed, and scaling its cell", "space_group": "I4/mmm", "cell": {"a": 2.928, "c": 8.869}, "sites": [["V", "4e", 0, 0, 0.3306], ["Fe", "2a", 0, 0, 0]]}}, "notes_on_the_results": {"notes": ["Another structure of this formula, one from OQMD in space group P-3m1, lies 22 meV per atom above the crystal."]}, "run_times": {"relaxation_and_ground_state": ["The learned potential PET-OMat, first guess at the structure, which DFT may not use (3 atoms): 8 s on 4 vCPUs (AMD EPYC).", "r²SCAN single point, 4 runs (3 atoms, spin-polarised): from 7 s (243 k-points) to 17 s (1,200 k-points, light settings) on 4 vCPUs (Intel Xeon), summing to 44 s.", "r²SCAN relaxation, 2 runs (3 atoms, 972 k-points, spin-polarised): 11 s (5 steps) and 14 s (6 steps) on 4 vCPUs (Intel Xeon).", "r²SCAN relaxation, 5 runs (spin-polarised): from 7 s (3 atoms, 6,272 k-points, 5 steps) to 36 s (3 atoms, 6,561 k-points, 5 steps) on 16 vCPUs, summing to 79 s.", "r²SCAN single point, 18 runs (light settings): from 4 s (3 atoms, 1,125 k-points) to 22 s (12 atoms, 400 k-points, spin-polarised) on 4 vCPUs (Intel Xeon), summing to 2.8 min.", "r²SCAN single point, 2 runs (spin-polarised): 7 s (6 atoms, 3,136 k-points) and 39 s (12 atoms, 1,568 k-points) on 16 vCPUs.", "r²SCAN single point with band energies (6 atoms, 3,136 k-points, bands at 256 k-points, spin-polarised): 30 s on 16 vCPUs (Intel Xeon).", "Together these used 58 vCPU-minutes."]}}